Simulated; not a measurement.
{"formula": "Ba6Au5P", "space_group": "Immm", "property": "Mössbauer parameters", "of": {"nucleus": "197Au"}, "method": {"name": "r²SCAN", "program": "dft", "known_error": "Those of linear gold(I) were 11 to 38% too small, and those of square-planar gold(III) up to 1.9 mm/s off, most of all where the measured one is near zero."}, "notes": ["Spin–orbit coupling is left out, which can move the gradients at and beside Au. In our tests it moved some heavy elements' by next to nothing, and Bi's in Bi₂Se₃ by over half.", "Where the asymmetry is near 1, the signs and Vzz's axis say little.", "The line was fitted to shifts from −1.47 to +2.45 mm/s, so one outside that range may be further off."], "caution": "Some of these results are doubtful; see the notes after them.", "values": {"sites": {"Au1": {"isomer_shift_mm_per_s": null, "quadrupole_splitting_mm_per_s": 1.33, "Vzz_1e21_V_per_m2": 12.4, "asymmetry": 0.29, "Vzz_axis": "along b"}, "Au2": {"isomer_shift_mm_per_s": null, "quadrupole_splitting_mm_per_s": -0.33, "Vzz_1e21_V_per_m2": -3.15, "asymmetry": 0.12, "Vzz_axis": "along c"}, "Au3": {"isomer_shift_mm_per_s": null, "quadrupole_splitting_mm_per_s": 0.48, "Vzz_1e21_V_per_m2": 4.06, "asymmetry": 0.88, "Vzz_axis": "along c"}}}, "structure": {"cell": {"a": 5.593, "b": 7.947, "c": 16.963}, "sites": [["Ba", "4g", 0, 0.2631, 0], ["Ba", "8l", 0, 0.2446, 0.3382], ["Au", "2b", 0, 0.5, 0.5], ["Au", "4i", 0, 0, 0.167], ["Au", "4j", 0.5, 0, 0.3236], ["P", "2c", 0.5, 0.5, 0]], "relaxed_in": "r²SCAN", "starting_structure": "a calculated one from the Alexandria database"}, "ground_state": {"method": "r²SCAN", "program": "dft", "energy_above_hull_meV_per_atom": 44, "magnetic_order": "none"}, "notes_on_the_results": {"notes": ["The parameters are for atoms at rest. Velocities are for the γ ray of 77.3 keV. The splitting has the sign of eQVzz, for the ground level's tabulated quadrupole moment Q of +547 mb (Stone, IAEA, INDC(NDS)-0833, 2021). A site's number counts its element's sites in the structure's order.", "At Au1 the isomer shift comes out as +7.80 mm/s.", "At Au2 the isomer shift comes out as +7.12 mm/s.", "At Au2, a coarser mesh of k-points changes the quadrupole splitting by 0.03 mm/s.", "At Au3 the isomer shift comes out as +7.83 mm/s.", "At Au3, a coarser mesh of k-points changes the quadrupole splitting by 0.03 mm/s.", "By Löwdin's projections in the DFT code, Au1's d orbitals hold 9.73 electrons, and dxy + dx²−y² − (dxz + dyz)/2 − dz² is −0.01, with z along the axis of Vzz; Au2's d orbitals hold 9.73 electrons, and dxy + dx²−y² − (dxz + dyz)/2 − dz² is 0.00, with z along the axis of Vzz; Au3's d orbitals hold 9.73 electrons, and dxy + dx²−y² − (dxz + dyz)/2 − dz² is 0.00, with z along the axis of Vzz. These counts move charge from anions to cations, so they compare only between sites with like neighbours, and to about 0.03 electron. A positive imbalance makes Vzz more positive, but uneven p orbitals, which aren't counted, often outweigh it.", "The isomer shift is against a source in Pt, from the density at the nucleus by a straight line that is fitted to the measured shifts of 12 sites. It misses those by nearly a fifth of their range, so the shift isn't given as a value."]}, "run_times": {"this_property": ["r²SCAN single point with electric field gradients (12 atoms, 480 k-points): 2.2 min on 4 vCPUs (Intel Xeon).", "r²SCAN single point with electric field gradients on a coarser k-mesh as a check (12 atoms, 243 k-points): 52 s on 4 vCPUs (Intel Xeon).", "r²SCAN single point (12 atoms, 243 k-points): 19 s on 16 vCPUs (AMD EPYC).", "Together these used 17 vCPU-minutes."]}}